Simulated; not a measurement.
{"formula": "ScAmO3", "space_group": "Pnma", "property": "relaxed structure and formation energy", "method": {"name": "r²SCAN", "program": "dft", "known_error": "On compounds of Pa to Cm in our tests, with or without rVV10, it missed over 50 measured formation enthalpies by 0.07 to 0.08 eV per atom and 147 volumes by 2.2% on average."}, "notes": ["DFT took every step of the relaxation. No distortion of lower symmetry was looked for, except any that an order of spins or orbitals brings, so the crystal may be unstable against one.", "The values with spin–orbit coupling rest on a further run, with no atom moved and the spins started along c. All the others leave it out. With Pa to Cm we haven't tested the coupling's effect on the formation energy against measurement, and it can differ much between functionals and between programs.", "The hull is built from a list of measured and predicted phases of these elements, in the same method. Most of those were relaxed by a learned potential and then loosely by DFT, which in a few left the potential's cell as it was.", "In our tests the cohesive energies of 22 transition metals missed by 0.4 eV per atom on average, and a compound carries its elements' errors in proportion.", "In our tests the cohesive energies of Th to Cm missed by up to 1 eV per atom.", "The density takes Am's mass number as 243.", "A label such as O1 counts that element's sites, in the structure's order.", "Nearly all the compounds of Am from which the hull is built are copies of like elements' compounds, so a missing competing phase is likelier than usual.", "A partly filled 5f shell has several states in r²SCAN, and a calculation can end in one that is up to 0.1 eV per atom above the lowest, with another gap and another ranking of the magnetic orders. In our tests against measurement, r²SCAN bound trivalent americium too weakly, by about 0.8 eV for each Am atom, and tetravalent by 0.4. So it can make americium divalent where it really isn't.", "The moments on americium are the spins alone, without the orbital moment. In trivalent americium, the usual kind, the orbital moment cancels the spin, so americium may really have no moment.", "Americium has no stable isotope, so this crystal is radioactive.", "r²SCAN can choose the wrong magnetic order, or give one to a crystal that really has none."], "values": {"formation_energy_eV_per_atom": -3.527, "energy_above_hull_meV_per_atom": 10, "cohesive_energy_eV_per_atom": 6.49, "band_gap_eV": 0.36, "gap_is_direct": false, "least_direct_gap_eV": 0.41, "density_g_per_cm3": 8.69, "volume_Å3_per_atom": 12.85, "magnetic_order": "ferromagnetic", "kind_of_order_is_decided_in_this_method": true, "net_moment_μB_per_formula_unit": 6.0, "formation_energy_with_spin_orbit_eV_per_atom": -3.559, "band_gap_with_spin_orbit_eV": 0.27, "dimensions_of_bonding": 3, "is_polar": false, "nearest_neighbours_Å": {"Sc–O": 2.08, "Am–O": 2.31}, "neighbours": {"Sc": "6 O (2 at 2.08, 2 at 2.10 and 2 at 2.12 Å) [ScO₆ octahedron]", "Am": "8 O at 2.31 to 2.84 Å [2 more O at 3.37 to 3.42 Å]", "O1": "2 Sc at 2.08 Å (146° apart) and 2 Am at 2.31 and 2.45 Å", "O2": "2 Sc at 2.10 and 2.12 Å and 3 Am (1 at 2.32, 1 at 2.71 and 1 at 2.84 Å)"}, "shortest_distances_of_other_pairs_Å": {"Sc–Am": 3.28, "Sc–Sc": 3.99, "Am–Am": 3.99}, "lowest_mixture_of_other_formulas": [{"formula": "Am2O3", "space_group": "Ia-3", "share_of_atoms": 0.5, "formation_energy_eV_per_atom": -3.215}, {"formula": "Sc2O3", "space_group": "Ia-3", "share_of_atoms": 0.5, "formation_energy_eV_per_atom": -3.857, "structure_is_from": "the Materials Project"}], "energy_above_that_mixture_meV_per_atom": 10}, "structure": {"cell": {"a": 5.759, "b": 7.973, "c": 5.596}, "sites": [["Sc", "4a", 0, 0, 0], ["Am", "4c", 0.0471, 0.25, 0.4968], ["O", "4c", 0.4609, 0.25, 0.5996], ["O", "8d", 0.1843, 0.5473, 0.6832]], "relaxed_in": "r²SCAN", "before_relaxation": {"source": "a guess, made by putting other elements into another crystal's structure, with its cell estimated from like compounds, by learned potentials and a fit to DFT's volumes", "space_group": "Pnma", "cell": {"a": 5.798, "b": 7.996, "c": 5.586}, "sites": [["Sc", "4a", 0, 0, 0], ["Am", "4c", 0.0541, 0.25, 0.4896], ["O", "4c", 0.4599, 0.25, 0.6088], ["O", "8d", 0.1899, 0.5536, 0.6881]]}}, "notes_on_the_results": {"notes": ["Through its 6 O, Sc shares faces with 2 Am, edges with 4 Am, and corners with 6 Sc (Sc–O–Sc 144 to 146°) and 2 Am. Through its 8 O, Am shares faces with 2 Sc, edges with 4 Sc and 4 Am, and corners with 2 Sc and 6 Am.", "The formation energy is relative to hcp Sc (ferromagnetic in r²SCAN, unlike the real metal; the moments lower that metal by about 40 meV per Sc atom), distorted double hcp Am (antiferromagnetic in r²SCAN, unlike the real metal) and O₂ molecules.", "Another structure of this formula, one built by analogy in space group P6_3cm, lies 22 meV per atom above the crystal.", "The relaxed crystal is itself among the listed phases, one built by analogy with a form of CeScO₃.", "The band gap is indirect, from Γ to the zone-boundary point k = (0.5, 0, 0.5). Both edges of the gap belong to the majority spin. The least direct gap within one spin lies at Γ. r²SCAN puts the filled 5f levels of americium too high and the empty ones too low, so the real gap may be much wider than r²SCAN's, as it was by 1.5 to 2 eV in our tests of three dioxides. Here k is in the reciprocal axes of the conventional cell.", "Spin–orbit coupling changes the gap by at most a third, and on average narrows the direct gaps by under a third of the least one, so the bands are taken not to be inverted by it."]}, "run_times": {"relaxation_and_ground_state": ["r²SCAN single point, 7 runs (20 atoms, spin-polarised): from 58 s to 96 s (both of those: 72 k-points, light settings) on 4 vCPUs (Intel Xeon), summing to 8.8 min.", "r²SCAN single point, 16 runs (spin-polarised): from 17 s (20 atoms, 90 k-points, light settings) to 84 s (20 atoms, 150 k-points) on 16 vCPUs, summing to 10 min.", "r²SCAN relaxation (20 atoms, 72 k-points, spin-polarised, 7 steps): 2.5 min on 16 vCPUs (Intel Xeon).", "r²SCAN single point with band energies, 4 runs (20 atoms, spin-polarised): from 35 s (54 k-points, bands at 17 k-points) to 2.4 min (150 k-points, bands at 115 k-points) on 16 vCPUs (Intel Xeon), summing to 4.6 min.", "r²SCAN+SOC single point with band energies, 2 runs (20 atoms, 54 k-points): 5.2 min (bands at 17 k-points) and 15 min (with a search for the band edges over many further k-points) on 16 vCPUs (Intel Xeon).", "Together these used 11 vCPU-hours."]}}